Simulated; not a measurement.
{"formula": "Pt2AuB", "space_group": "R-3m", "property": "Mössbauer parameters", "of": {"nucleus": "197Au"}, "method": {"name": "r²SCAN", "program": "dft", "known_error": "Those of linear gold(I) were 11 to 38% too small, and those of square-planar gold(III) up to 1.9 mm/s off, most of all where the measured one is near zero."}, "notes": ["Spin–orbit coupling is left out, which can move the gradients at and beside Pt and Au. In our tests it moved some heavy elements' by next to nothing, and Bi's in Bi₂Se₃ by over half."], "structure": {"cell": {"a": 3.278, "c": 18.696}, "sites": [["Pt", "6c", 0, 0, 0.2231], ["Au", "3a", 0, 0, 0], ["B", "3b", 0, 0, 0.5]], "relaxed_in": "r²SCAN", "starting_structure": "a calculated one from the Alexandria database"}, "values": {"sites": {"Au": {"isomer_shift_mm_per_s": null, "quadrupole_splitting_mm_per_s": -1.96, "Vzz_1e21_V_per_m2": -18.4, "asymmetry": 0, "Vzz_axis": "along c"}}}, "ground_state": {"method": "r²SCAN", "program": "dft", "energy_above_hull_meV_per_atom": 67, "magnetic_order": "none"}, "notes_on_the_results": {"notes": ["The parameters are for atoms at rest. Velocities are for the γ ray of 77.3 keV. The splitting has the sign of eQVzz, for the ground level's tabulated quadrupole moment Q of +547 mb (Stone, IAEA, INDC(NDS)-0833, 2021).", "At Au the isomer shift comes out as +1.15 mm/s.", "By Löwdin's projections in the DFT code, Au's d orbitals hold 9.73 electrons, and dxy + dx²−y² − (dxz + dyz)/2 − dz² is +0.04, with z along the axis of Vzz. These counts move charge from anions to cations, so they compare only between sites with like neighbours, and to about 0.03 electron. A positive imbalance makes Vzz more positive, but uneven p orbitals, which aren't counted, often outweigh it.", "The isomer shift is against a source in Pt, from the density at the nucleus by a straight line that is fitted to the measured shifts of 12 sites. It misses those by nearly a fifth of their range, so the shift isn't given as a value."]}, "run_times": {"this_property": ["r²SCAN single point with electric field gradients (4 atoms, 19,652 k-points): 3.5 min on 4 vCPUs (Intel Xeon).", "r²SCAN single point with electric field gradients on a coarser k-mesh as a check (4 atoms, 8,000 k-points): 58 s on 4 vCPUs (Intel Xeon).", "r²SCAN single point (4 atoms, 4,000 k-points): 22 s on 4 vCPUs (AMD EPYC).", "Together these used 19 vCPU-minutes."]}}